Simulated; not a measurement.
{"material": "amorphous Ti₉₁Si₉ oxide", "nominal_atomic_percent": {"O": 66.67, "Si": 3.0, "Ti": 30.33}, "how_its_cells_were_made": "The learned potential PET-MAD-S 1.6 cooled 6 melts of about 99 atoms (starting temperature 2600 to 3100 K) at 58 to 69 K/ps, with its pressure corrected to DFT's, to 45% of their starting temperature, and then to 300 K in a few ps. VASP, in r²SCAN+rVV10 without spin, then relaxed each glass's atoms and volume at 0 K. Springs kept the hot anions from pairing. So fast a quench leaves more disorder than a real glass has, and the composition may really crystallise or unmix.", "cell": "Number 5 of 6. One cell's values scatter about the glass's.", "atoms_in_the_cell": {"O": 66, "Si": 3, "Ti": 30}, "structure": {"method": "A learned potential's quench, last relaxed in r²SCAN+rVV10 by our DFT code.", "cubic_cell_side_angstrom": 10.472, "positions_angstrom": {"O": [[4.92, 5.79, 7.13], [2.76, 8.61, 0.14], [6.58, 1.48, 7.27], [8.17, 6.46, 10.31], [9.73, 8.25, 8.63], [1.05, 3.51, 6.04], [9.7, 3.68, 7.73], [3.0, 1.43, 6.84], [9.31, 1.67, 4.98], [2.18, 4.08, 8.35], [4.3, 6.87, 1.62], [7.17, 0.17, 4.49], [3.03, 1.51, 9.52], [1.71, 3.05, 3.74], [0.13, 5.46, 9.71], [1.69, 9.66, 8.4], [9.9, 4.55, 4.51], [3.7, 1.79, 4.43], [6.55, 7.98, 3.1], [6.22, 5.7, 5.1], [9.35, 9.92, 3.61], [9.78, 5.35, 1.76], [6.82, 0.58, 2.22], [0.5, 8.66, 6.07], [0.85, 6.44, 3.71], [5.06, 0.14, 5.82], [0.57, 1.47, 9.65], [8.72, 7.17, 5.0], [0.23, 8.82, 0.62], [6.33, 8.49, 5.6], [0.52, 1.07, 6.74], [5.78, 7.49, 9.89], [7.61, 5.47, 3.0], [8.97, 7.81, 2.61], [6.1, 5.46, 1.13], [4.2, 5.33, 9.76], [8.64, 9.49, 6.16], [8.32, 3.56, 0.21], [0.56, 3.36, 0.71], [4.78, 10.27, 0.79], [3.32, 8.49, 6.2], [1.32, 0.35, 4.44], [7.84, 4.11, 5.91], [6.93, 4.33, 8.39], [8.0, 9.16, 0.33], [8.41, 1.52, 9.15], [4.86, 2.89, 8.17], [1.96, 7.02, 8.42], [9.32, 0.94, 1.53], [4.93, 1.96, 2.35], [7.92, 2.92, 3.12], [2.18, 0.65, 1.58], [4.28, 7.05, 4.11], [2.32, 8.47, 2.78], [7.76, 6.9, 7.6], [2.46, 5.9, 5.87], [6.89, 9.35, 8.21], [1.78, 5.91, 1.19], [3.94, 3.76, 6.03], [5.13, 4.42, 3.51], [6.05, 2.0, 10.39], [4.45, 9.82, 3.43], [6.01, 2.45, 4.95], [3.08, 3.34, 1.32], [0.08, 6.25, 6.83], [2.93, 5.05, 3.61]], "Si": [[0.53, 5.0, 0.73], [5.02, 6.33, 0.22], [5.67, 1.08, 1.15]], "Ti": [[2.56, 6.74, 2.63], [1.88, 7.49, 6.68], [2.06, 2.05, 0.44], [6.86, 2.53, 8.85], [5.46, 0.86, 3.87], [6.85, 10.12, 6.66], [10.35, 10.38, 5.46], [3.54, 3.24, 3.01], [6.89, 3.94, 4.25], [7.99, 5.16, 0.99], [9.38, 7.77, 6.99], [5.82, 6.38, 2.95], [9.56, 3.28, 5.92], [1.33, 4.75, 4.64], [7.5, 8.02, 9.47], [1.31, 8.35, 9.59], [9.45, 2.09, 0.01], [7.92, 8.66, 4.23], [4.61, 8.76, 4.98], [4.79, 2.02, 6.46], [1.77, 0.95, 8.26], [9.34, 9.35, 1.52], [4.3, 5.38, 5.25], [8.39, 1.17, 3.27], [3.23, 9.63, 1.58], [6.84, 5.48, 7.0], [1.97, 1.82, 5.25], [3.94, 4.47, 8.16], [9.48, 6.26, 3.51], [0.56, 4.89, 8.04]]}}, "density": {"method": "The volume that VASP's r²SCAN+rVV10 gave after the learned potential's quench.", "known_error": "It was 4% from the measured density (root mean square) in 45 oxide glasses and dense films.", "g_per_cm3": 3.73}, "thermal_conductivity": {"method": "Calculated by the harmonic theory of Allen and Feldman, in r²SCAN+rVV10 without spin, by our plane-wave PAW DFT code. That relaxed the cell's atoms again at its volume, to 0.003 eV/Å, and found its force constants by perturbation theory, at 500 eV and Γ. They were interpolated to 4×4×4 wavevectors, with the long-ranged forces of the Born charges. A mode's diffusivity sums its couplings to the others by the heat flux, and we gave that sum's delta function a Gaussian's standard deviation of 1.3 meV, which is four spacings of the lower half of the modes. The modes have Bose–Einstein statistics, and the structure is frozen at every temperature. Anharmonicity, the long free paths of sound waves, any electrons' heat and a film's interfaces are left out.", "known_error": "It usually reads low, and it failed its check on films. For about 55 bulk oxide glasses at room temperature, it gave a median 0.8 of the measured value, and 0.65 to 1.1 for eight in ten. About a quarter of those were measured as diffusivities, which we multiplied by our own heat capacities. For 19 oxide and nitride films the median was 0.8 too, but that range was 0.5 to 1.6, and it predicted the changes between one laboratory's films no better than assuming none. In–Zn and In–Ga–Zn oxides read 0.45 to 0.75, and no oxide of Hf or Zr could be checked. Other temperatures are nearly unchecked, and the cold values can be much lower still, as Si₃N₄'s was at 100 K.", "at_300_k_w_per_m_k": 1.07, "along_x_y_and_z_at_300_k_w_per_m_k": [1.12, 1.06, 1.03], "by_temperature_w_per_m_k": {"100 K": 0.467, "150 K": 0.695, "200 K": 0.862, "250 K": 0.983, "300 K": 1.07, "400 K": 1.18, "500 K": 1.25, "600 K": 1.29}}, "dielectric_response": {"method": "Perturbation theory in r²SCAN+rVV10 by our DFT code, on a shifted 2×2×2 mesh, with the ions' part from the harmonic modes at Γ. One soft mode can dominate that part in a cell.", "known_error": "These weren't themselves checked against measurements. In 356 oxide cells both constants were a median 2% above those of a method in VASP, whose static constant erred by about 25% against measured oxides. That one was 1.6 to 1.8 times too high for five of nine films with much La or Zr, and only 0.4 to 0.6 of the four highest measured constants, those of Nb₂O₅, SrTa₂O₆, LaLuO₃ and a bismuth borate.", "electronic_dielectric_constant": 5.09, "static_dielectric_constant": 22.3, "mean_born_charges_e": {"O": -2.49, "Si": 4.17, "Ti": 5.07}}, "run_times": ["r²SCAN+rVV10 relaxation, perturbation theory with a field and Allen–Feldman sums in our DFT code (99 atoms): 557 s on 16 vCPUs (AMD EPYC)."]}